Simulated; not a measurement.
{"subject": "Diffusion of one Rh adatom on Ag(111)", "series": ["Adatoms on Ag(111), in which the adatom changes", "Rh adatoms on metals' close-packed faces, in which the substrate's metal changes"], "substrate": "The cell has Ag₆₄ and one adatom, in 11.53 × 11.53 Å at 60°, and is 22.6 Å high. It was cut from the fcc crystal (a = 4.077 Å in r²SCAN+rVV10), with close-packed rows along x, and its lowest 32 atoms are held. The clean slab was relaxed in each semilocal method, also from one random shake, which found nothing lower by over 0.02 eV. No other reconstruction was tried, whatever the real face does.", "method": {"r²SCAN+rVV10": "Plane-wave PAW in the DFT code, with a cutoff of 450 eV (the middle of a smooth one), 3 × 3 k-points centred on Γ, Gaussian smearing of 0.15 eV extrapolated to zero, and a dipole correction. Spin is collinear, with a free moment. Each site and saddle is converged to 0.03 eV/Å on DFT's own forces, and each saddle's DFT curvature along its path is negative or nearly zero, unless a doubt says otherwise. Forces had an SCF tolerance of 1e-6 eV an atom, which is looser than the default. Each energy had the default, and the program's search for lower electronic states.", "PBEsol": "Converged in the same way at its own lattice constant (-0.6%), with a cutoff of 420 eV. Its points began at r²SCAN+rVV10's, and it had no search of its own for other sites or paths.", "RPBE": "Converged in the same way at its own lattice constant (+3.3%), with a cutoff of 420 eV. Its points began at r²SCAN+rVV10's, and it had no search of its own for other sites or paths.", "search": "The learned potential PET-MAD-S v1.6.0 and then PET-OMat-S v1.0.0, corrected to this case's 12 r²SCAN+rVV10 points, proposed the structures. From 6 unlike places it found 2 sites and traced 1 path between sites, and 4 exchanges with one surface atom, of which DFT followed the lowest if it came within about 0.6 eV of the hops. Every energy here is DFT's, but which sites a saddle joins, and the stability of each point in other directions, rest on that corrected potential. An exchange that DFT didn't follow can still end far below the adatom's lowest site.", "left_out": "The energies have no zero-point or thermal part, and no spin–orbit coupling. The cell is neutral, and the surface has no defects but those named."}, "known_errors": ["Against 87 measured barriers on flat faces, mostly of metals, r²SCAN+rVV10's median error is 26% (0.08 eV), more often too high than too low, which misses our mark of 20%. Between cases that share an adatom or a substrate and differ by over 0.1 eV, it has the right order in 169 of 186 pairs, with a mean error of 47% of the mean difference. The measurements have errors too, and those of different laboratories sometimes differ severalfold. On the 67 that all three have, the median errors are 25% in r²SCAN+rVV10, 26% in PBEsol and 19% in RPBE.", "Against 26 measured adsorption energies of metal atoms, nearly all on metals, r²SCAN+rVV10's median error is 26% (0.53 eV; always guessing the measured median gives 15%), and it binds too strongly in 21. That misses our mark of 10%.", "A harder search from other starts, begun on another potential, was made for 24 random cases of this sort. It changed none of 31 barriers by over 0.03 eV, and 2 more had a value in only one of the searches. Rearranged structures are only met by chance, and it met one over 0.1 eV below the usual search's lowest in 1 of those cases. In one its lowest site was 1.6 eV (20%) higher.", "In 15 random cases on flat metals, two more layers with a finer k-mesh and more vacuum changed barriers by a mean of 0.01 eV (2% of their mean size) and at most 0.03 eV, and adsorption energies by a mean of 0.04 eV (1% or less of their mean size) and at most 0.14 eV. In 1 case the larger cell gave no barrier. In one more the two cells' lowest sites were unlike structures, 2.8 eV apart.", "In 11 random cases on flat metals, a wider cell changed barriers by a mean of 0.01 eV (3% of their mean size) and at most 0.07 eV, and adsorption energies by a mean of 0.04 eV (1% of their mean size) and at most 0.11 eV. In one more the two cells' lowest sites were unlike structures, 1.1 eV apart."], "meanings": "An adsorption energy is from the clean slab and the free atom, and is negative where the atom binds. A barrier for hopping is the highest saddle on the lowest route that was found from the adatom's lowest site to a copy of it, less that site's energy. A structure counts as rearranged, and not as a site, if an atom of the slab has left its place, or if the adatom lies over 2 Å below where it would touch the slab from above (by covalent radii).", "energies_eV": {"barrier for hopping, in the easiest direction": {"r²SCAN+rVV10": 0.042, "PBEsol": 0.05, "RPBE": 0.032}, "adsorption energy": {"r²SCAN+rVV10": -2.78, "PBEsol": -3.402, "RPBE": -2.252}}, "agreement_between_methods": ["The barrier for hopping spans 0.018 eV among these 3 methods, or 44% of their mean size.", "The adsorption energy spans 1.150 eV among these 3 methods, or 41% of their mean size.", "They agree on the sign of each energy that more than one of them gives."], "rates_per_second": {"about": "At 25, 100, 250 and 400 °C, for crossing one copy of that saddle from the site that its barrier counts from, by transition-state theory with no tunnelling or recrossing. Every method takes r²SCAN+rVV10's prefactors, which treat the adatom alone, on a held slab, as a quantum harmonic oscillator. The prefactors haven't been checked against measurements, and an error of 0.1 eV in a barrier changes a rate 49-fold at 25 °C and 5.6-fold at 400 °C.", "hopping, in the easiest direction": {"prefactor": "1.9e12, 1.9e12, 1.9e12, 1.9e12 (from vibrations of 2.3, 2.4 and 4.4 THz at the site, and 3.0 and 4.4 THz across the saddle)", "note": "The barrier is under 3 kT from 25 °C in r²SCAN+rVV10, PBEsol and RPBE. The motion is then no longer by separate hops, and the rate is only a scale.", "r²SCAN+rVV10": "3.7e11, 5.1e11, 7.4e11, 9.1e11", "PBEsol": "2.7e11, 4.0e11, 6.2e11, 7.9e11", "RPBE": "5.4e11, 6.9e11, 9.2e11, 1.1e12", "fastest_over_slowest": "2, 1.8, 1.5, 1.4"}}, "routes_in_r²SCAN+rVV10": {"barrier for hopping, in the easiest direction": "Routes of this height span the whole plane. On the corrected potential one of them has 2 moves, of 1.7 and 1.7 Å, and advances by (-1.4, 2.5) Å."}, "sites_and_saddles_in_r²SCAN+rVV10": {"lowest site": {"place": "an fcc hollow (above no atom of the second layer)", "nearest_neighbours_A": "2 Ag at 2.63, 1 Ag at 2.64", "height_over_the_clean_slab's_outermost_atom_A": 1.95, "most_displaced_atom_of_the_slab": "Ag, by 0.08 Å", "adatom's_Bader_charge_e": -0.04, "adatom's_Hirshfeld_moment_muB": 1.3, "cell's_moment_muB": 1.3, "change_in_the_work_function_eV": -0.18, "atoms_around_the_adatom_A": "Rh 0.00 0.00 0.00; Ag -1.50 -0.87 -1.98; Ag 0.00 1.74 -1.98; Ag 1.50 -0.86 -1.99; Ag 0.00 -3.30 -1.91; Ag 2.86 1.66 -1.91; Ag -2.87 1.66 -1.92"}, "saddle of the hop": {"energy_over_the_lowest_site_eV": 0.042, "place": "0.4 Å from a bridge", "nearest_neighbours_A": "1 Ag at 2.59, 1 Ag at 2.60, 1 Ag at 2.78", "height_over_the_clean_slab's_outermost_atom_A": 1.94, "most_displaced_atom_of_the_slab": "Ag, by 0.16 Å", "adatom's_Bader_charge_e": -0.05, "adatom's_Hirshfeld_moment_muB": 1.31, "cell's_moment_muB": 1.31, "change_in_the_work_function_eV": -0.17, "adatom's_rough_share_of_the_motion_along_the_path": 0.79, "atoms_around_the_adatom_A": "Rh 0.00 0.00 0.00; Ag 1.10 1.17 -2.04; Ag -0.48 -1.55 -2.03; Ag -1.81 1.03 -1.84; Ag 2.37 -1.38 -1.82; Ag -0.42 3.58 -1.92; Ag -3.32 -1.44 -1.92"}, "other site 1": {"energy_over_the_lowest_site_eV": 0.026, "place": "an hcp hollow (above an atom of the second layer)", "nearest_neighbours_A": "2 Ag at 2.64, 1 Ag at 2.65", "height_over_the_clean_slab's_outermost_atom_A": 1.97, "most_displaced_atom_of_the_slab": "Ag, by 0.07 Å", "adatom's_Bader_charge_e": -0.03, "adatom's_Hirshfeld_moment_muB": 1.39, "cell's_moment_muB": 1.41, "change_in_the_work_function_eV": -0.19, "atoms_around_the_adatom_A": "Rh 0.00 0.00 0.00; Ag -1.49 0.86 -2.00; Ag 0.00 -1.73 -2.00; Ag 1.50 0.86 -2.00; Ag -2.87 -1.66 -1.94; Ag 0.00 3.31 -1.94; Ag 2.87 -1.66 -1.94"}}, "clean_surface": {"work_function_eV": {"r²SCAN+rVV10": 4.53, "PBEsol": 4.61, "RPBE": 4.25}, "top_layer's_d_band_centre_from_the_Fermi_level_eV": {"r²SCAN+rVV10": {"Ag": -4.45}}}, "free_atom": {"moment_muB": {"r²SCAN+rVV10": 3.0, "PBEsol": 3.0, "RPBE": 3.0}}, "run_times": ["r²SCAN+rVV10 relaxation of a bulk metal in the DFT code (1 atoms): 8 s on 8 vCPUs (AMD EPYC).", "r²SCAN+rVV10 relaxation of a clean slab (64 atoms): 305 s on 16 vCPUs (AMD EPYC).", "search for sites and paths on the learned potential PET-MAD-S v1.6.0 (65 atoms): 499 s on 8 vCPUs (AMD EPYC).", "r²SCAN+rVV10 single points that steer the search in the DFT code, 4 runs (65 atoms): 163 to 1,141 s each on 16 vCPUs (AMD EPYC, Intel Xeon).", "search for sites and paths on the learned potential PET-OMat-S v1.0.0, corrected to the DFT points so far, 3 runs (65 atoms): 132 to 254 s each on 8 vCPUs (AMD EPYC).", "r²SCAN+rVV10 points that settle a minimum, and its search for lower states, in the DFT code, 2 runs (65 atoms): 1,973 to 2,054 s each on 16 vCPUs (AMD EPYC).", "r²SCAN+rVV10 points that settle a saddle, and its search for lower states, in the DFT code (65 atoms): 1,808 s on 16 vCPUs (Intel Xeon).", "r²SCAN+rVV10 single point of a clean slab, with the search for lower states, in the DFT code (64 atoms): 282 s on 16 vCPUs (AMD EPYC).", "r²SCAN+rVV10 states of a free atom in the DFT code (1 atoms): 35 s on 8 vCPUs (AMD EPYC).", "r²SCAN+rVV10 single points for the adatom's vibrations in the DFT code, 2 runs (65 atoms): 1,905 to 3,371 s each on 16 vCPUs (AMD EPYC 9755, Intel Xeon 6975P-C).", "PBEsol relaxation of a bulk metal in the DFT code (1 atoms): 8 s on 8 vCPUs (AMD EPYC).", "PBEsol relaxation of a clean slab, 2 runs (64 atoms): 17 to 150 s each on 16 vCPUs (AMD EPYC).", "PBEsol single point of a clean slab, with the search for lower states, in the DFT code (64 atoms): 175 s on 16 vCPUs (AMD EPYC).", "PBEsol states of a free atom in the DFT code (1 atoms): 15 s on 8 vCPUs (AMD EPYC).", "PBEsol points that settle a minimum, and its search for lower states, in the DFT code, 2 runs (65 atoms): 400 to 663 s each on 16 vCPUs (AMD EPYC, Intel Xeon).", "PBEsol points that settle a saddle, and its search for lower states, in the DFT code (65 atoms): 496 s on 16 vCPUs (Intel Xeon).", "RPBE relaxation of a bulk metal in the DFT code (1 atoms): 8 s on 8 vCPUs (AMD EPYC).", "RPBE relaxation of a clean slab, 2 runs (64 atoms): 17 to 169 s each on 16 vCPUs (AMD EPYC).", "RPBE single point of a clean slab, with the search for lower states, in the DFT code (64 atoms): 179 s on 16 vCPUs (AMD EPYC).", "RPBE states of a free atom in the DFT code (1 atoms): 13 s on 8 vCPUs (AMD EPYC).", "RPBE points that settle a minimum, and its search for lower states, in the DFT code, 2 runs (65 atoms): 570 to 808 s each on 16 vCPUs (Intel Xeon).", "RPBE points that settle a saddle, and its search for lower states, in the DFT code (65 atoms): 770 s on 16 vCPUs (Intel Xeon)."]}